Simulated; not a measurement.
{"series": "Monolayers with Zn on the site of a cation", "what_changes": "the host", "about": "These values are gathered from the members' own records, and the series may have further members that aren't given here. A pair of members is compared in the methods that have both. The methods disagree on it if two put it in opposite orders, each by more than any stated margin, and it's otherwise too close to tell if one is within that margin. Signs are counted likewise. A percentage is null where the mean size is within the margin. Agreement between methods doesn't show that they're right.", "quantities": [{"quantity": "the neutral defect's formation energy, with every element from its own phase, in eV", "methods_and_checks": ["Plane-wave DFT, of single defects or pairs in free-standing monolayers, in cells of 72 to 252 sites at Γ, with no spin–orbit coupling. Each charge's lowest shape and spin was searched for, and charged cells are corrected to a lone defect. HSE06, r²SCAN+rVV10 and rev-vdW-DF2 are relaxed on their own lattices. The screened hybrid, whose exact exchange follows the sheet's screening, is a single point on HSE06's structure. X_Y is X on a site of Y, v a vacancy, ad an adatom and i an interstitial. The levels missed their lab check, by about 15% of the gap against 12 that were measured on substrates, and ordered those no better than chance. HSE06's type of doping was right in 24 of 26 cases. No formation energy was checked against a measurement."], "members": [{"member": "Zn_Mo in MoS₂", "HSE06": 5.86, "r²SCAN+rVV10": 5.42, "rev-vdW-DF2": 5.44}, {"member": "Zn_W in WS₂", "note": "At the charge 0, r²SCAN+rVV10 has another shape or spin than HSE06, and rev-vdW-DF2 starts from that.", "HSE06": 5.48, "r²SCAN+rVV10": 5.06, "rev-vdW-DF2": 5.09}, {"member": "Zn_W in WSe₂", "HSE06": 4.39, "r²SCAN+rVV10": 4.04, "rev-vdW-DF2": 4.08}, {"member": "Zn_Mo in MoSe₂", "note": "At the charge 0, r²SCAN+rVV10 has another shape or spin than HSE06, and rev-vdW-DF2 starts from that.", "HSE06": 4.84, "r²SCAN+rVV10": 4.5, "rev-vdW-DF2": 4.51}, {"member": "Zn_Mo in MoTe₂", "HSE06": 3.34, "r²SCAN+rVV10": 3.18, "rev-vdW-DF2": 3.28}, {"member": "Zn_B in h-BN", "note": "The defect bends or strains the whole cell, so its energies depend on the cell's size, and a substrate would change them.", "HSE06": 7.15, "r²SCAN+rVV10": 6.83, "rev-vdW-DF2": 6.59}, {"member": "Zn_In in InSe", "HSE06": 0.84, "rev-vdW-DF2": 0.72}, {"member": "Zn_Hf in HfS₂", "HSE06": 5.6, "r²SCAN+rVV10": 5.75, "rev-vdW-DF2": 5.28}, {"member": "Zn_Zr in ZrS₂", "HSE06": 5.41, "r²SCAN+rVV10": 5.55, "rev-vdW-DF2": 5.13}, {"member": "Zn_Zr in ZrSe₂", "note": "The defect overlaps its images, so this value depends on the cell's size. In r²SCAN+rVV10 it moves by +0.14 eV from Γ to the zone's boundary.", "HSE06": 4.64, "r²SCAN+rVV10": 4.79, "rev-vdW-DF2": 4.25}, {"member": "Zn_Pt in PtSe₂", "note": "Its reservoir is a metal that HSE06 suits poorly. At the charge 0, r²SCAN+rVV10 has another shape or spin than HSE06, and rev-vdW-DF2 starts from that.", "HSE06": 1.84, "r²SCAN+rVV10": 1.42, "rev-vdW-DF2": 1.33}, {"member": "Zn_Pt in PtS₂", "note": "Its reservoir is a metal that HSE06 suits poorly. At the charge 0, r²SCAN+rVV10 has another shape or spin than HSE06, and rev-vdW-DF2 starts from that.", "HSE06": 2.14, "r²SCAN+rVV10": 1.58, "rev-vdW-DF2": 1.52}, {"member": "Zn_Sn in SnS₂", "HSE06": 1.41, "r²SCAN+rVV10": 1.68, "rev-vdW-DF2": 1.33}, {"member": "Zn_Sn in SnSe₂", "HSE06": 0.96, "r²SCAN+rVV10": 1.23, "rev-vdW-DF2": 0.86}, {"member": "Zn_Pd in PdSe₂", "note": "Its reservoir is a metal that HSE06 suits poorly.", "HSE06": 0.64, "r²SCAN+rVV10": 0.34, "rev-vdW-DF2": 0.37}, {"member": "Zn_Ga in GaSe", "HSE06": 0.96, "r²SCAN+rVV10": 0.94, "rev-vdW-DF2": 0.85}, {"member": "Zn_Ga in GaS", "HSE06": 1.03, "r²SCAN+rVV10": 1.01}, {"member": "Zn_Ga in GaTe", "r²SCAN+rVV10": 0.77, "rev-vdW-DF2": 0.68}, {"member": "Zn_Si in MoSi₂N₄", "HSE06": 4.66, "r²SCAN+rVV10": 4.05, "rev-vdW-DF2": 3.81}, {"member": "Zn_Si in WSi₂N₄", "note": "The defect overlaps its images, so this value depends on the cell's size. In r²SCAN+rVV10 it moves by +0.16 eV from Γ to the zone's boundary.", "HSE06": 4.11, "r²SCAN+rVV10": 3.6, "rev-vdW-DF2": 3.39}, {"member": "Zn_Sn in SnO", "HSE06": 0.05, "r²SCAN+rVV10": 0.33, "rev-vdW-DF2": 0.42}, {"member": "Zn_Sn in SnS", "HSE06": -0.37, "r²SCAN+rVV10": -0.19, "rev-vdW-DF2": 0.04}, {"member": "Zn_Sn in SnSe", "HSE06": -0.3, "r²SCAN+rVV10": -0.14, "rev-vdW-DF2": 0.06}, {"member": "Zn_Ge in GeS", "HSE06": -0.74, "r²SCAN+rVV10": -0.64, "rev-vdW-DF2": -0.38}, {"member": "Zn_Ge in GeSe", "HSE06": -0.75, "r²SCAN+rVV10": -0.65, "rev-vdW-DF2": -0.34}, {"member": "Zn_Bi in BiOCl", "note": "A carrier spreads over the cell, so this value depends on the cell's size. In r²SCAN+rVV10 it moves by +0.15 eV from Γ to the zone's boundary.", "HSE06": 2.27, "r²SCAN+rVV10": 2.16, "rev-vdW-DF2": 2.19}]}, {"quantity": "the (+1/0) level, in eV above the middle of each method's own gap"}, {"quantity": "the (0/-1) level, in eV above the middle of each method's own gap"}]}